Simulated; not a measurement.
{"series": "RuH2(PF3)2* → RuH2(PF3)* + PF3*, on the clean faces of conductors", "what_changes": "the face", "about": "These values are gathered from the members' own records, and the series may have further members that aren't given here. A pair of members is compared in the methods that have both. The methods disagree on it if two put it in opposite orders, each by more than any stated margin, and it's otherwise too close to tell if one is within that margin. Signs are counted likewise. A percentage is null where the mean size is within the margin. Agreement between methods doesn't show that they're right.", "quantities": [{"quantity": "the reaction's energy, in eV"}, {"quantity": "the barrier, as the rise from the reactants to the highest of them, the top and the products, in eV", "methods_and_checks": ["Plane-wave PAW DFT. rev-vdW-DF2 made the structures and vibrations, from starts that learned potentials proposed, and r²SCAN+rVV10, optB88-vdW and RPBE are single points on those structures. optB88-vdW is close kin to rev-vdW-DF2, so their agreement shows little, and RPBE has no dispersion, so it binds large fragments too weakly. A star marks what is adsorbed. Each fragment is alone in its cell on a clean face, where a film that grows is crowded and rough. Energies are electronic, with no zero-point energy unless they say so. Against 15 barriers of small molecules on Ru, Rh, Ir and NiAl, derived from measurements (three are those of functionals that match molecular beams, one of them RPBE), the mean absolute error was 0.41 eV (46% of the mean size) in rev-vdW-DF2, 0.50 (55%) in r²SCAN+rVV10, 0.35 (39%) in optB88-vdW and 0.16 (18%) in RPBE. On average rev-vdW-DF2 put the 7 from the gas 0.56 eV (77%) too low, the 5 splittings on the surface 0.29 eV (31%) too low and the 3 recombinations 0.28 eV (22%) too high. In rev-vdW-DF2, 29 differences between them of over 0.2 eV (0.87 on average) were 58% off, and 86% had the right sign. So rev-vdW-DF2 missed our pass mark (0.2 eV and 25%, with differences under 50% off and 85% right in sign). RPBE met it. Trends between faces are barely tested. No measured case had a halogen, a precursor or a large ligand, or was on Mo or a silicide. In all 26 whole reactions that were checked against tabulated enthalpies (of metal halides, carbonyls and RuO₄), all four methods put the way from the gaseous precursor to the film too far uphill, by a mean 1.6 to 1.9 eV a molecule (47% to 57% of the mean size). Their spread doesn't show this error, and how it's shared among the steps is unknown."], "members": [{"member": "CsCl-type RuSi(110)", "rev-vdW-DF2": 0.97, "r²SCAN+rVV10": 1.03, "optB88-vdW": 0.99, "RPBE": 1.04}, {"member": "Ru(0001)", "note": "RuH2(PF3)2* has a ligand that touches its Ru only by another atom than the usual P, which is 3.42 Å away. ", "rev-vdW-DF2": 0.45, "r²SCAN+rVV10": 0.45, "optB88-vdW": 0.45, "RPBE": 0.38}, {"member": "RuAl(100)", "rev-vdW-DF2": 1.74, "r²SCAN+rVV10": 2.1, "optB88-vdW": 1.65, "RPBE": 1.51}, {"member": "RuAl(110)", "note": "The Ru–F distance is already 2.45 Å in the minimum before this saddle, as such a bond is stretched in the reactant too. RuH2(PF3)2* has a ligand that touches its Ru only by another atom than the usual P, which is 3.58 Å away. RuH2(PF3)2* is 0.13 eV higher in rev-vdW-DF2 in the lowest pose found with no bond past the usual limit. RuH2(PF3)* has a ligand that touches its Ru only by another atom than the usual P, which is 3.53 Å away.", "rev-vdW-DF2": 0.03, "r²SCAN+rVV10": 0.05, "optB88-vdW": 0.04, "RPBE": 0.0}]}]}